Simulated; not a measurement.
{"material": "amorphous SiO₂/largely crystalline HfO₂ with an oxide layer of 75% Sn and 25% Sr", "family": "dipole layers between amorphous silica and largely crystalline hafnia", "design": {"dopant": "Sr", "codopant": "Sn", "share": 75}, "added_cations_1e14_per_cm2": {"Sn": 5.44, "Sr": 1.81}, "method": "Learned potentials made this structure. NEP89 quenched the two films, and PET-MAD relaxed them, and then, with every mass set to 25 u, melted the middle of the stack at 5000 K, held it at 3200 K for 4.5 ps, cooled it to 1400 K in 9 ps and then to 100 K, and relaxed it. r²SCAN at 500 eV (PAW, Γ point, dipole correction) then relaxed it for up to 12 steps, towards 0.12 eV/Å. Atoms tagged 0 stayed where the potentials put them, and those tagged 2 moved as one body. The undoped stacks' and crystalline oxides' values were calculated beforehand in the DFT code, with the same PAW files. A threshold shift is the vacuum step of a blank, which is the same stack with a layer of HfO₂, less this stack's.", "check_against_measurements": "This method missed its check: for six elements, differences between mean shifts were 0.32 V off, where 0.25 was allowed and predicting no change gives 0.44. That supports a large change's direction, and not its size. The other quantities are unchecked. No measured shift was compared for Sn. Measured with Sr alone, in other stacks: the most negative of five caps of unknown dose (Kirsch et al., Applied Physics Letters, 2008), whose shifts were 0.25 to 0.6 V in size (Sivasubramani et al., VLSI Symposium 2007).", "limits": "There is no silicon channel, gate metal or fixed charge, and the layer was put at the interface by hand. The potentials have no explicit long-range electrostatics. PET-MAD's energies favour large dipoles more than r²SCAN's do, so it probably exaggerates differences between layers. The slab's free faces can set its gap. The melt's height is fixed by an assumed volume for each oxide, which the added thickness mostly repeats.", "note": "This is one small glass. Its step scatters from glass to glass by 0.6 to 1.2 V, depending on the layer, so only the mean of many is a prediction. A state's shares are as the DFT code divides it among the atoms, and another division would give other shares.", "zero_of_the_shifts": "The blank only adds HfO₂ to HfO₂, which should shift nothing, yet its vacuum step lies 0.26 ± 0.05 V from that of the stack with no layer, for an unknown cause. So the zero of these shifts is unsure by about that much, and those from the blank were mostly more negative than the measured ones.", "threshold_shift_of_all_cells_V": {"mean": -0.288, "standard_error": 0.073, "cells": 123, "mean_from_the_stack_with_no_layer": -0.022}, "r2SCAN": {"vacuum_step_hafnia_less_silica_eV": -0.362, "slab_gap_eV": 2.719, "highest_filled_state_shares": {"O": 0.96, "Si": 0.0, "Hf": 0.04, "Sn": 0.0, "Sr": 0.0}, "lowest_empty_state_shares": {"O": 0.6, "Si": 0.03, "Hf": 0.05, "Sn": 0.31, "Sr": 0.01}, "threshold_shift_V": -1.26, "largest_force_left_eV_per_angstrom": 0.078, "dopants": {"Sn": {"effective_coordination_number": 5.02, "oxygen_bond_angstrom": 2.037, "share_of_its_oxygens_on_Si": 0.38, "share_of_its_oxygens_on_Hf": 0.62}, "Sr": {"effective_coordination_number": 6.76, "oxygen_bond_angstrom": 2.615, "share_of_its_oxygens_on_Si": 0.14, "share_of_its_oxygens_on_Hf": 0.86}}, "Si_O_Si_bridges": 44, "oxygens_on_one_Si": 8, "O_O_bonds": 0}, "structure_from_the_learned_potentials": {"cell_angstrom": [10.5, 10.5, 29.0], "elements": "O Si O Si O O O Si Si Si Si O O O O O O O Si O O O O O O O O Si Si O O O Si Si Si Si O O O O O Si O Si Si O O Si O O O Si Si Si O O Si O O O O O O O O O O Si Si O O Si O O O O Hf O Hf O Hf O O O O O O O Hf O O O O Hf O Hf Hf Hf Hf Hf O O O O O O O O Hf Hf O O O O O O O O Hf Hf O O Hf O Hf O O Hf O Hf O Hf O O Hf O Hf O Hf Hf O Hf O O O O O Sn O Sr Sn Sr O O O O Sn O Sn O Sn O O O Sn O", "tags": "1110001101110111100011001101110100101100111100011110000000010000010000011221121111111212211212212211222212111121112221121222222221121121221211221111111111111111111111", "positions_angstrom": [[7.601, 4.723, 12.02], [3.252, 2.431, 12.137], [6.85, 2.326, 10.283], [8.991, 2.382, 6.425], [5.299, 9.043, 7.324], [9.316, 6.219, 5.339], [0.565, 5.803, 14.433], [7.661, 1.389, 11.416], [4.609, 7.704, 7.907], [0.536, 5.122, 10.532], [3.749, 4.686, 13.94], [1.996, 10.493, 10.5], [9.418, 9.768, 7.686], [1.198, 8.972, 12.321], [6.902, 5.606, 9.638], [1.091, 6.54, 11.123], [4.271, 5.116, 9.724], [3.86, 3.095, 8.212], [1.38, 1.75, 6.784], [6.755, 5.609, 5.331], [2.124, 1.31, 12.784], [4.888, 7.577, 9.5], [10.026, 8.776, 5.338], [5.055, 3.831, 6.072], [8.572, 2.291, 12.448], [8.614, 0.781, 10.178], [8.08, 2.36, 7.779], [5.456, 6.161, 10.111], [8.922, 3.889, 12.484], [9.483, 7.504, 12.336], [10.437, 7.407, 7.536], [3.318, 6.172, 14.357], [5.292, 5.45, 6.005], [2.692, 6.386, 6.356], [2.728, 1.02, 9.493], [8.342, 5.941, 8.965], [5.578, 6.347, 11.724], [9.705, 5.464, 9.654], [0.071, 2.704, 6.697], [8.96, 0.892, 5.72], [1.754, 4.398, 9.716], [2.255, 10.194, 12.07], [10.322, 4.201, 11.714], [0.257, 7.927, 11.43], [9.948, 10.167, 6.188], [8.339, 5.241, 7.524], [8.464, 3.611, 5.506], [7.593, 1.477, 9.059], [6.816, 0.345, 12.273], [3.746, 9.78, 12.507], [2.955, 3.948, 12.692], [4.161, 2.634, 6.69], [5.199, 0.071, 7.839], [8.218, 5.172, 5.905], [0.951, 0.298, 6.186], [2.693, 2.35, 6.018], [10.4, 7.28, 5.906], [2.547, 5.174, 7.449], [3.906, 0.121, 8.817], [10.333, 8.569, 9.983], [8.208, 7.57, 8.805], [5.4, 6.366, 7.372], [3.919, 6.022, 5.322], [6.625, 0.3, 8.546], [1.715, 1.569, 8.347], [3.194, 2.214, 10.536], [4.995, 1.237, 6.713], [9.597, 8.398, 8.536], [3.162, 4.442, 8.777], [3.12, 7.67, 7.25], [1.366, 6.71, 5.504], [6.5, 5.602, 12.832], [5.773, 2.754, 20.03], [1.999, 9.649, 23.674], [2.0, 6.151, 23.678], [5.11, 9.083, 17.399], [3.404, 10.058, 16.845], [1.997, 2.649, 23.675], [5.035, 7.901, 19.186], [0.625, 6.109, 19.979], [8.908, 1.244, 19.611], [3.12, 2.222, 19.596], [6.332, 6.947, 17.833], [3.832, 1.011, 15.134], [5.62, 9.644, 20.068], [4.404, 4.402, 21.665], [6.672, 2.152, 15.542], [9.653, 4.407, 21.664], [3.15, 7.9, 23.25], [9.871, 8.222, 18.224], [0.879, 9.708, 20.045], [9.657, 7.899, 21.665], [10.4, 8.26, 15.089], [3.146, 0.9, 23.247], [6.924, 0.902, 21.861], [10.123, 9.769, 16.549], [0.564, 9.649, 22.145], [5.814, 6.151, 22.149], [1.226, 7.978, 19.05], [8.708, 2.637, 15.392], [9.65, 0.906, 21.662], [1.679, 4.402, 21.86], [9.69, 9.653, 23.613], [9.688, 2.654, 23.614], [8.292, 3.11, 19.534], [9.692, 6.151, 23.62], [10.178, 0.742, 18.175], [8.39, 5.578, 19.0], [4.773, 1.008, 19.551], [9.978, 4.384, 19.497], [6.928, 4.402, 21.859], [0.862, 4.147, 18.096], [0.433, 3.059, 15.252], [1.426, 6.426, 16.932], [4.4, 0.901, 21.664], [7.251, 6.151, 23.678], [4.441, 9.652, 23.622], [8.999, 3.68, 16.925], [6.864, 0.041, 16.658], [8.395, 0.902, 23.246], [3.272, 10.239, 18.949], [4.441, 6.149, 23.618], [8.4, 7.9, 23.249], [1.684, 7.9, 21.859], [3.146, 4.399, 23.249], [7.248, 2.653, 23.676], [6.931, 7.9, 21.86], [5.81, 2.652, 22.148], [7.25, 9.65, 23.675], [8.302, 7.148, 17.659], [3.196, 8.646, 15.383], [5.812, 9.65, 22.15], [7.414, 0.513, 18.58], [8.991, 6.135, 16.114], [0.561, 2.652, 22.146], [3.176, 7.309, 18.995], [8.398, 4.402, 23.248], [1.675, 0.9, 21.858], [1.62, 0.989, 19.044], [0.563, 6.152, 22.149], [0.32, 2.483, 20.05], [6.608, 4.433, 19.178], [4.406, 7.907, 21.668], [4.438, 2.651, 23.617], [4.703, 2.108, 12.738], [2.317, 1.442, 17.134], [5.618, 5.99, 20.03], [1.772, 7.321, 15.188], [5.054, 1.116, 17.453], [3.014, 4.701, 19.489], [9.271, 6.79, 14.185], [5.396, 7.491, 15.472], [8.709, 0.695, 15.916], [8.921, 4.232, 14.065], [7.248, 6.627, 13.871], [0.774, 0.18, 15.173], [1.894, 1.753, 15.158], [1.528, 9.272, 17.398], [0.234, 4.838, 16.33], [8.007, 8.866, 16.574], [5.173, 0.325, 13.432], [5.96, 9.854, 14.912], [5.394, 4.109, 17.613], [3.456, 3.648, 15.231], [4.912, 2.71, 16.269], [5.395, 4.774, 13.758]]}, "structure_after_r2SCAN": {"cell_angstrom": [10.5, 10.5, 29.0], "elements": "O Si O Si O O O Si Si Si Si O O O O O O O Si O O O O O O O O Si Si O O O Si Si Si Si O O O O O Si O Si Si O O Si O O O Si Si Si O O Si O O O O O O O O O O Si Si O O Si O O O O Hf O Hf O Hf O O O O O O O Hf O O O O Hf O Hf Hf Hf Hf Hf O O O O O O O O Hf Hf O O O O O O O O Hf Hf O O Hf O Hf O O Hf O Hf O Hf O O Hf O Hf O Hf Hf O Hf O O O O O Sn O Sr Sn Sr O O O O Sn O Sn O Sn O O O Sn O", "tags": "1110001101110111100011001101110100101100111100011110000000010000010000011221121111111212211212212211222212111121112221121222222221121121221211221111111111111111111111", "positions_angstrom": [[7.689, 4.535, 11.872], [3.396, 2.262, 12.083], [6.939, 2.243, 10.321], [8.991, 2.382, 6.425], [5.299, 9.043, 7.324], [9.316, 6.219, 5.339], [0.796, 5.527, 14.288], [7.779, 1.248, 11.375], [4.609, 7.704, 7.907], [0.565, 5.06, 10.449], [3.938, 4.425, 13.892], [1.977, 10.431, 10.453], [9.418, 9.768, 7.686], [1.288, 8.843, 12.248], [6.896, 5.594, 9.607], [1.18, 6.458, 11.014], [4.261, 5.118, 9.726], [3.86, 3.095, 8.212], [1.38, 1.75, 6.784], [6.755, 5.609, 5.331], [2.277, 1.137, 12.74], [4.898, 7.566, 9.504], [10.026, 8.776, 5.338], [5.055, 3.831, 6.072], [8.702, 2.133, 12.431], [8.706, 0.72, 10.088], [8.08, 2.36, 7.779], [5.459, 6.143, 10.108], [9.024, 3.751, 12.358], [9.585, 7.318, 12.263], [10.437, 7.407, 7.536], [3.52, 5.883, 14.364], [5.292, 5.45, 6.005], [2.692, 6.386, 6.356], [2.709, 0.982, 9.477], [8.342, 5.941, 8.965], [5.641, 6.233, 11.723], [9.712, 5.459, 9.632], [0.071, 2.704, 6.697], [8.96, 0.892, 5.72], [1.758, 4.309, 9.652], [2.345, 10.049, 11.985], [10.398, 4.054, 11.566], [0.332, 7.824, 11.37], [9.948, 10.167, 6.188], [8.339, 5.241, 7.524], [8.464, 3.611, 5.506], [7.632, 1.445, 9.045], [6.978, 0.141, 12.178], [3.861, 9.614, 12.294], [3.119, 3.768, 12.632], [4.161, 2.634, 6.69], [5.199, 0.071, 7.839], [8.218, 5.172, 5.905], [0.951, 0.298, 6.186], [2.693, 2.35, 6.018], [10.4, 7.28, 5.906], [2.547, 5.174, 7.449], [3.906, 0.121, 8.817], [10.361, 8.522, 9.965], [8.208, 7.57, 8.805], [5.4, 6.366, 7.372], [3.919, 6.022, 5.322], [6.625, 0.3, 8.546], [1.715, 1.569, 8.347], [3.217, 2.15, 10.494], [4.995, 1.237, 6.713], [9.597, 8.398, 8.536], [3.162, 4.442, 8.777], [3.12, 7.67, 7.25], [1.366, 6.71, 5.504], [6.623, 5.412, 12.731], [6.129, 2.34, 19.769], [2.368, 9.233, 23.419], [2.369, 5.735, 23.423], [5.38, 8.736, 17.188], [3.686, 9.715, 16.621], [2.366, 2.232, 23.419], [5.312, 7.505, 18.992], [0.972, 5.683, 19.72], [9.196, 0.84, 19.389], [3.459, 1.818, 19.384], [6.601, 6.61, 17.63], [4.047, 0.713, 14.941], [5.971, 9.239, 19.821], [4.773, 3.985, 21.41], [6.861, 1.82, 15.211], [10.023, 3.99, 21.408], [3.519, 7.484, 22.995], [10.115, 7.924, 18.047], [1.224, 9.288, 19.796], [10.026, 7.483, 21.41], [10.605, 7.946, 14.924], [3.515, 0.483, 22.992], [7.294, 0.486, 21.606], [10.357, 9.453, 16.365], [0.933, 9.233, 21.89], [6.184, 5.734, 21.894], [1.503, 7.543, 18.767], [8.882, 2.302, 15.076], [10.02, 0.489, 21.407], [2.048, 3.985, 21.605], [10.059, 9.237, 23.358], [10.057, 2.237, 23.359], [8.635, 2.711, 19.282], [10.061, 5.735, 23.365], [10.482, 0.37, 17.97], [8.716, 5.192, 18.765], [5.108, 0.6, 19.311], [10.304, 3.991, 19.262], [7.298, 3.986, 21.604], [1.094, 3.715, 17.778], [0.612, 2.741, 14.958], [1.549, 6.12, 16.821], [4.769, 0.484, 21.409], [7.62, 5.734, 23.422], [4.81, 9.236, 23.367], [9.143, 3.322, 16.617], [7.126, -0.322, 16.417], [8.765, 0.485, 22.991], [3.585, 9.852, 18.713], [4.81, 5.732, 23.363], [8.769, 7.484, 22.994], [2.053, 7.484, 21.603], [3.516, 3.982, 22.993], [7.617, 2.237, 23.42], [7.3, 7.483, 21.605], [6.18, 2.236, 21.893], [7.619, 9.233, 23.42], [8.554, 6.833, 17.513], [3.432, 8.349, 15.144], [6.181, 9.234, 21.894], [7.695, 0.159, 18.338], [9.204, 5.819, 15.97], [0.93, 2.235, 21.89], [3.475, 6.902, 18.717], [8.767, 3.985, 22.993], [2.044, 0.484, 21.603], [1.931, 0.593, 18.873], [0.932, 5.736, 21.894], [0.662, 2.1, 19.808], [6.951, 4.017, 18.93], [4.775, 7.49, 21.412], [4.807, 2.234, 23.362], [4.857, 1.874, 12.596], [2.587, 1.091, 16.954], [5.955, 5.575, 19.78], [1.963, 7.054, 15.115], [5.339, 0.76, 17.207], [3.373, 4.279, 19.243], [9.459, 6.474, 14.061], [5.611, 7.144, 15.334], [8.949, 0.396, 15.704], [9.088, 4.134, 13.919], [7.418, 6.401, 13.749], [1.023, -0.159, 14.978], [2.082, 1.443, 15.028], [1.805, 8.877, 17.142], [0.394, 4.493, 16.093], [8.271, 8.529, 16.348], [5.308, 0.069, 13.296], [6.134, 9.52, 14.707], [5.688, 3.738, 17.387], [3.666, 3.334, 15.126], [5.154, 2.362, 16.06], [5.576, 4.526, 13.659]]}, "run_times": ["melt and quench of 2 cells with the learned potential PET-MAD, 64 runs (166 atoms): 2,169 to 5,450 s each on 4 vCPUs (AMD EPYC, Intel Xeon).", "r²SCAN relaxation, 127 runs (166 atoms): 110 to 1,096 s each on 16 vCPUs (AMD EPYC, Intel Xeon).", "HSE06 single point, 4 runs (166 atoms): 696 to 1,161 s each on 16 vCPUs (Intel Xeon)."]}